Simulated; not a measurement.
{"formula": "BaAg2VSe3S", "space_group": "P1", "property": "surface energy and work function", "of": {"face": "(0 1 -1)", "terminations": ["half a plane of Ba, with Se at 0.78 Å beneath it as cut", "half a plane of Ba, with Se at 0.87 Å beneath it as cut"]}, "method": {"name": "r²SCAN+rVV10 on a slab", "program": "dft", "known_error": "In our r²SCAN tests on four faces of Fe and Ni, work functions were 0.25 to 1.0 eV too low, and Fe's mean surface energy matched measurement; other magnets' are untested."}, "notes": ["The slab was started in the crystal's magnetic order, and no other was tried at the face.", "The surface stress is rough: in our test on one face of a metal, it went from 0.8 to 1.9 N/m with the mesh and the thickness.", "The moments are sizes, for each element's outermost atoms, however deep those lie. Each is within a sphere whose radius is about 0.4 of its atom's shortest bond, so a change in that bond at the face changes the value by that alone.", "The cut leaves half of one plane on each side, and a face that ends in a whole plane can have very different values.", "The slab's two sides differ, so its energy and stress are their means, and any pair of numbers is in the order of the terminations.", "The slab is bare and stoichiometric. A learned potential (PET-OMat) chose its cut and starting positions, from which r²SCAN+rVV10 relaxed it, with its middle held. A reconstruction may have been missed, and no other thickness was tried.", "The remaining notes are on the crystal's structure and ground state.", "Without a U, r²SCAN+rVV10 can turn an insulating sulfide or selenide with moments into a metal, as r²SCAN did GaV₄S₈ in our tests, though most such metals had no gap in HSE06 either.", "r²SCAN+rVV10 can give a metal moments that are too large, or that the real one lacks, and can choose the wrong order."], "structure": {"cell": {"a": 6.395, "b": 6.406, "c": 6.444, "alpha": 115.96, "beta": 111.51, "gamma": 100.64}, "sites": [["Ag", "1a", 0, 0, 0], ["Ag", "1a", 0.3429, 0.3703, 0.0054], ["Ba", "1a", 0.6767, 0.183, 0.4891], ["V", "1a", 0.1918, 0.6607, 0.4727], ["Se", "1a", 0.1515, 0.029, 0.4961], ["Se", "1a", 0.2168, 0.7072, 0.8686], ["Se", "1a", 0.8138, 0.328, 0.1009], ["S", "1a", 0.5454, 0.6626, 0.4988]], "relaxed_in": "r²SCAN+rVV10", "starting_structure": "a calculated one from the Open Quantum Materials Database", "slab": {"atoms": 32, "thickness_A": 10.8, "surface_cell": {"a": 6.81, "b": 10.92, "gamma": 89.2}}}, "values": {"mean_surface_energy_J_per_m2": 0.53, "work_function_eV": [3.71, 3.63], "mean_tensile_surface_stress_averaged_over_directions_N_per_m": 0.3, "outer_atoms_move_out_from_slab_middle_A": [{"Ba": -0.45}, {"Ba": -0.46}], "moment_within_spheres_of_topmost_atoms_μB": [{"V": 0.99}, {"V": 1.01}], "their_moment_within_spheres_in_the_crystal_μB": [{"V": 1.04}, {"V": 1.04}]}, "ground_state": {"method": "r²SCAN+rVV10", "program": "dft", "energy_above_hull_meV_per_atom": 71, "magnetic_order": "ferromagnetic"}, "notes_on_the_results": {"notes": ["The cut breaks 8.1 Ba–Se (3.34 to 3.39 Å), 5.4 Ag–Se (2.81 to 2.89 Å) and 2.7 Ba–S (3.31 to 3.32 Å) bonds per nm², for the two new faces together.", "Another cut of this face gives 0.58 J/m², as the mean of its two sides."]}, "run_times": {"this_property": ["The learned potential PET-OMat, first guess at the structure, which DFT may not use (8 atoms): 10 s on 4 vCPUs (Intel Xeon).", "The learned potential PET-OMat, screening and relaxations of candidate slabs, 3 runs (at most 96 atoms): from 46 s (1 face) to 3.7 min (13 faces) on 16 vCPUs, summing to 5.5 min.", "r²SCAN+rVV10 relaxation in a fixed cell, 5 runs (spin-polarised, cell with vacuum): from 58 s (16 atoms, 36 k-points, 6 steps) to 8.1 min (32 atoms, 24 k-points, 6 steps) on 16 vCPUs, summing to 23 min.", "r²SCAN+rVV10 single point, 10 runs (spin-polarised): from 50 s (16 atoms, 81 k-points, cell with vacuum) to 7.2 min (16 atoms, 480 k-points) on 16 vCPUs, summing to 30 min.", "r²SCAN+rVV10 single point with band energies, 2 runs (16 atoms, 81 k-points, bands at 20 k-points, spin-polarised, cell with vacuum): 80 s to 2.5 min each on 16 vCPUs.", "Together these used 17 vCPU-hours.", "These runs were for 5 cuts of its faces together."]}}